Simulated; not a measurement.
{"material": "Pb on ZnSe(110)", "family": "semiconductors under one contact", "design": {"semiconductor": "ZnSe", "face": "(110)", "contact": "Pb"}, "name": "Pb on ZnSe(110)", "semiconductor": "ZnSe", "semiconductor_face": "(110)", "contact": "Pb", "contact_structure": "fcc", "contact_space_group": "Fm-3m", "spin": "none, so any magnetic order is left out", "terminating_element": null, "segregated_element": null, "method": "Periodic cells of alternating semiconductor and contact, each with two interfaces and its own orientation of the contact, which takes the strain. The learned potential PET-MAD chose each cell's endings and arrangement. Our DFT code then relaxed all but the semiconductor's middle in r²SCAN (PAW, 480 eV). A barrier joins r²SCAN's Fermi level to the bulk's HSE06 band edges through the electrostatic potential in that middle, with spin–orbit coupling in the valence edge. It and the interface energy are means of the cell's two interfaces. The interface energy is against the bulk semiconductor and the strained contact, whose strain energy is the learned potential's, at the chemical potentials given, which are in the middle of any range that is left free, and against the pure element for any added atoms. That with no reservoir has each cell at the potentials that favour it least, of those that the two crystals allow. A relaxation has settled once its forces are under 0.12 eV/Å and the next step promises under 0.03 eV, or once they are under 0.35 eV/Å and two steps have gained under 0.03 eV.", "check_against_measurements": {"summary": "The calculated electron barriers were compared with 84 published values, for cleanly laid metals and a few silicides on 16 semiconductors, and their difference between two semiconductors under one contact was 0.42 eV off (root mean square), or 0.38 eV without two partly finished cases. Diamond, SiC, GaN and ZnO were then set aside, as their barriers had been 0.6 to 1.2 eV off in separate checks of changing the contact, and on the other eleven it was 0.30 eV off, against 0.58 eV for predicting none, with barriers that were 0.16 eV too low on average, and nearly 0.4 eV on ZnS, ZnTe and CdTe. The difference between two contacts on one III–V crystal was worse than predicting none, and so was that between two nitrides or other such compounds on Si or Ge. On Ge, counting a later comparison, six of the seven contacts that were calculated under 0.35 eV measure 0.49 to 0.60. The ordered alloys, InAs, GaSb, AlSb, AlP, BP, BAs, BeTe, CdSe, the polar faces of CdS, compound contacts on any of these but Si and Ge, hole barriers, interface energies and the effect of changing the face are unchecked.", "properties": {"electron barrier": {"bar": "missed, with an error in a change of 0.42 eV, against a bar of 0.40 and 1.50 for predicting no change, once two partly finished cases are counted", "least_change_taken_as_resolved": "0.45 eV"}}, "failed": {"a barrier's change between two contacts on one III–V crystal": "an error in a change of 0.22 eV, against a bar of 0.40 and 0.17 for predicting no change", "a barrier's change between two nitrides or other such compounds on Si or Ge": "an error in a change of 0.36 eV, against a bar of 0.40 and 0.26 for predicting no change"}}, "notes": ["every interface is clean and at 0 K; the search lets the outer 3 to 4 Å of each crystal mix, which for a reactive metal can take up most or all of the contact, as that may be only 11 Å thick", "the search is short and can miss the lowest arrangement, and the barriers have no image lowering or band bending", "the k-mesh is shifted to leave out the zone's centre, so states at a band's very edge aren't sampled; a negative barrier means that the Fermi level lies in the band, and its size is rough", "VASP supplied the band edges' small steps from the k-mesh to the true extrema, and the spin–orbit shift"], "caution": "Some of these results are doubtful; see the notes after them.", "electron_barrier_eV": 0.9, "hole_barrier_eV": 1.39, "hse06_band_gap_eV": 2.29, "interface_energy_J_per_m2": 0.3, "interface_energy_with_no_reservoir_J_per_m2": 0.9, "values_are": "means over the cells", "cells_without_a_result": 0, "barrier_standard_error_eV": 0.14, "barrier_standard_error_is": "from the 0.14 eV by which such a contact's cells usually scatter", "chemical_potentials_against_the_elements_eV": {"Zn": -0.85, "Se": -0.85, "Pb": 0.0}, "cells": [{"contact_face": "(110)", "contact_strains_percent": [-1.8, -1.8], "area_angstrom2": 68.1, "formula": "Pb33Se41Zn35", "electron_barrier_eV": 0.9, "hole_barrier_eV": 1.39, "interface_energy_J_per_m2": 0.3, "rough_electron_barriers_at_the_semiconductors_upper_and_lower_faces_from_the_field_in_its_middle_eV": [0.97, 0.83], "k_mesh": [4, 4, 1], "largest_force_eV_per_angstrom": 0.075, "relaxation_settled": true, "thickest_mixed_layer_angstrom": 1.7, "contact_atoms": 33, "contact_atoms_over_3.6_angstrom_from_the_semiconductors": 22, "structure_from_the_learned_potential": {"lattice_angstrom": [[4.007, 5.667, 0.0], [-8.015, 5.667, 0.0], [-2.567, 0.296, 42.839]], "species": ["Pb", "Pb", "Pb", "Pb", "Pb", "Pb", "Pb", "Se", "Se", "Pb", "Se", "Zn", "Se", "Zn", "Se", "Se", "Se", "Zn", "Se", "Zn", "Zn", "Zn", "Zn", "Zn", "Se", "Se", "Se", "Se", "Se", "Se", "Zn", "Zn", "Zn", "Se", "Se", "Se", "Zn", "Zn", "Zn", "Se", "Se", "Se", "Zn", "Zn", "Zn", "Se", "Se", "Se", "Zn", "Zn", "Zn", "Se", "Se", "Se", "Zn", "Zn", "Zn", "Se", "Se", "Se", "Zn", "Zn", "Zn", "Se", "Se", "Se", "Zn", "Zn", "Zn", "Se", "Se", "Se", "Zn", "Zn", "Zn", "Zn", "Zn", "Zn", "Se", "Se", "Se", "Se", "Se", "Se", "Pb", "Pb", "Pb", "Pb", "Pb", "Pb", "Pb", "Pb", "Pb", "Pb", "Pb", "Pb", "Pb", "Pb", "Pb", "Pb", "Pb", "Pb", "Pb", "Pb", "Pb", "Pb", "Pb", "Pb", "Pb"], "cartesian_positions_angstrom": [[-6.959, 4.819, -17.652], [-1.238, 5.267, -17.594], [-5.004, 7.79, -17.528], [-3.061, 2.214, -17.29], [-4.097, 5.009, -16.027], [-0.087, 3.685, -14.856], [-4.054, 11.202, -14.55], [-2.105, 1.766, -14.258], [-6.034, 7.485, -14.23], [-1.898, 8.095, -12.585], [-3.98, 4.414, -12.207], [-2.075, 2.938, -11.971], [-0.027, 4.315, -12.024], [-6.064, 8.528, -11.966], [-4.01, 9.918, -11.984], [1.996, 7.091, -10.047], [-5.995, 7.078, -10.016], [-4.034, 5.586, -10.076], [-2.029, 7.065, -9.972], [-3.993, 11.374, -9.982], [-0.008, 5.694, -9.966], [-2.011, 2.821, -8.018], [-6.008, 8.493, -8.007], [-2.004, 8.527, -7.985], [-4.007, 4.249, -8.027], [-0.001, 4.235, -8.014], [-4.016, 9.924, -8.019], [-2.004, 7.084, -6.011], [-6.011, 7.084, -6.011], [-2.004, 1.417, -6.011], [-4.007, 5.667, -6.011], [-8.014, 5.667, -6.011], [0.0, 5.667, -6.011], [-4.007, 4.25, -4.007], [-4.007, 9.918, -4.007], [0.0, 4.25, -4.007], [-2.004, 8.501, -4.007], [-6.011, 8.501, -4.007], [-2.004, 2.834, -4.007], [-2.004, 7.084, -2.004], [-6.011, 7.084, -2.004], [-2.004, 1.417, -2.004], [-4.007, 5.667, -2.004], [-8.014, 5.667, -2.004], [0.0, 5.667, -2.004], [-4.007, 4.25, 0.0], [-4.007, 9.918, 0.0], [0.0, 4.25, 0.0], [-2.004, 8.501, 0.0], [-6.011, 8.501, 0.0], [-2.004, 2.834, 0.0], [-2.004, 7.084, 2.004], [-6.011, 7.084, 2.004], [-2.004, 1.417, 2.004], [-4.007, 5.667, 2.004], [-8.014, 5.667, 2.004], [0.0, 5.667, 2.004], [-4.007, 4.25, 4.007], [-4.007, 9.918, 4.007], [0.0, 4.25, 4.007], [-2.004, 8.501, 4.007], [-6.011, 8.501, 4.007], [-2.004, 2.834, 4.007], [-2.004, 7.084, 6.011], [-6.011, 7.084, 6.011], [-2.004, 1.417, 6.011], [-4.007, 5.667, 6.011], [-8.014, 5.667, 6.011], [0.0, 5.667, 6.011], [-4.006, 4.243, 8.013], [-4.01, 9.901, 8.009], [-0.004, 4.253, 8.031], [-2.002, 8.507, 7.996], [-6.021, 8.506, 7.999], [-1.998, 2.84, 7.995], [-4.019, 5.691, 9.962], [-4.005, 11.304, 9.992], [0.008, 5.627, 10.048], [2.008, 7.074, 9.991], [-6.028, 7.096, 10.013], [-1.995, 7.085, 10.012], [-4.025, 4.534, 12.148], [-4.015, 10.143, 12.176], [0.011, 4.606, 12.295], [-1.974, 2.661, 12.571], [-2.006, 8.262, 12.612], [-6.048, 8.276, 12.662], [2.8, 5.756, 14.999], [-3.357, 5.751, 14.953], [-6.323, 5.321, 16.332], [-2.766, 2.753, 16.347], [-0.351, 5.37, 16.224], [-4.691, 8.425, 16.285], [2.404, 5.303, 18.279], [-1.693, 8.088, 17.955], [0.326, 2.438, 17.809], [-3.584, 5.388, 18.315], [-4.65, 8.24, 20.042], [-0.542, 5.32, 19.883], [-6.588, 5.408, 19.823], [-2.594, 2.543, 19.821], [-3.523, 5.214, 21.838], [0.334, 2.54, 21.784], [-1.538, 8.099, 21.69], [2.296, 5.457, 21.838], [-2.644, 2.57, 23.982], [-6.618, 5.313, 23.431], [-0.627, 5.42, 23.706], [-4.597, 8.178, 23.419]]}, "structure_relaxed_in_r2scan": {"lattice_angstrom": [[4.007, 5.667, 0.0], [-8.015, 5.667, 0.0], [-2.55, 0.279, 42.919]], "species": ["Pb", "Pb", "Pb", "Pb", "Pb", "Pb", "Pb", "Se", "Se", "Pb", "Se", "Zn", "Se", "Zn", "Se", "Se", "Se", "Zn", "Se", "Zn", "Zn", "Zn", "Zn", "Zn", "Se", "Se", "Se", "Se", "Se", "Se", "Zn", "Zn", "Zn", "Se", "Se", "Se", "Zn", "Zn", "Zn", "Se", "Se", "Se", "Zn", "Zn", "Zn", "Se", "Se", "Se", "Zn", "Zn", "Zn", "Se", "Se", "Se", "Zn", "Zn", "Zn", "Se", "Se", "Se", "Zn", "Zn", "Zn", "Se", "Se", "Se", "Zn", "Zn", "Zn", "Se", "Se", "Se", "Zn", "Zn", "Zn", "Zn", "Zn", "Zn", "Se", "Se", "Se", "Se", "Se", "Se", "Pb", "Pb", "Pb", "Pb", "Pb", "Pb", "Pb", "Pb", "Pb", "Pb", "Pb", "Pb", "Pb", "Pb", "Pb", "Pb", "Pb", "Pb", "Pb", "Pb", "Pb", "Pb", "Pb", "Pb", "Pb"], "cartesian_positions_angstrom": [[-6.747, 4.805, -17.718], [-1.244, 5.41, -17.599], [-4.702, 7.828, -17.532], [-3.14, 2.329, -17.021], [-4.079, 5.159, -15.87], [-0.124, 3.659, -14.924], [-4.091, 11.167, -14.588], [-2.144, 1.746, -14.197], [-6.069, 7.463, -14.25], [-1.911, 8.106, -12.565], [-3.987, 4.435, -12.206], [-2.072, 2.972, -11.952], [-0.036, 4.326, -12.012], [-6.098, 8.516, -11.998], [-4.038, 9.905, -11.991], [1.984, 7.089, -10.044], [-6.012, 7.073, -10.024], [-4.046, 5.589, -10.072], [-2.032, 7.052, -9.955], [-4.008, 11.357, -10.008], [-0.012, 5.675, -9.967], [-2.013, 2.819, -8.025], [-6.013, 8.486, -8.022], [-2.015, 8.528, -7.995], [-4.011, 4.245, -8.018], [-0.002, 4.232, -7.999], [-4.024, 9.925, -8.016], [-2.004, 7.084, -6.011], [-6.011, 7.084, -6.011], [-2.004, 1.417, -6.011], [-4.007, 5.667, -6.011], [-8.014, 5.667, -6.011], [0.0, 5.667, -6.011], [-4.007, 4.25, -4.007], [-4.007, 9.918, -4.007], [0.0, 4.25, -4.007], [-2.004, 8.501, -4.007], [-6.011, 8.501, -4.007], [-2.004, 2.834, -4.007], [-2.004, 7.084, -2.004], [-6.011, 7.084, -2.004], [-2.004, 1.417, -2.004], [-4.007, 5.667, -2.004], [-8.014, 5.667, -2.004], [0.0, 5.667, -2.004], [-4.007, 4.25, 0.0], [-4.007, 9.918, 0.0], [0.0, 4.25, 0.0], [-2.004, 8.501, 0.0], [-6.011, 8.501, 0.0], [-2.004, 2.834, 0.0], [-2.004, 7.084, 2.004], [-6.011, 7.084, 2.004], [-2.004, 1.417, 2.004], [-4.007, 5.667, 2.004], [-8.014, 5.667, 2.004], [0.0, 5.667, 2.004], [-4.007, 4.25, 4.007], [-4.007, 9.918, 4.007], [0.0, 4.25, 4.007], [-2.004, 8.501, 4.007], [-6.011, 8.501, 4.007], [-2.004, 2.834, 4.007], [-2.004, 7.084, 6.011], [-6.011, 7.084, 6.011], [-2.004, 1.417, 6.011], [-4.007, 5.667, 6.011], [-8.014, 5.667, 6.011], [0.0, 5.667, 6.011], [-4.01, 4.257, 8.009], [-4.012, 9.914, 8.001], [-0.008, 4.266, 8.022], [-2.004, 8.514, 8.005], [-6.025, 8.519, 7.998], [-2.003, 2.85, 7.998], [-4.021, 5.698, 9.98], [-4.018, 11.329, 9.989], [0.0, 5.656, 10.042], [2.0, 7.103, 9.978], [-6.032, 7.112, 9.985], [-2.004, 7.112, 10.004], [-4.051, 4.596, 12.174], [-4.03, 10.216, 12.175], [-0.0, 4.655, 12.279], [-2.002, 2.71, 12.58], [-2.024, 8.315, 12.626], [-6.062, 8.33, 12.623], [2.752, 5.773, 15.104], [-3.23, 5.699, 15.141], [-6.305, 4.984, 16.094], [-2.957, 2.663, 16.196], [-0.321, 5.298, 16.245], [-4.799, 8.353, 15.996], [2.443, 5.033, 18.293], [-1.9, 7.932, 18.055], [0.394, 2.139, 17.72], [-3.778, 5.149, 18.364], [-4.824, 7.948, 20.007], [-0.594, 5.226, 19.84], [-6.817, 5.198, 20.057], [-2.519, 2.394, 19.71], [-3.174, 5.236, 22.072], [0.315, 2.556, 21.853], [-1.062, 7.983, 21.839], [2.225, 5.594, 22.004], [-2.527, 2.642, 24.28], [-6.464, 5.402, 23.42], [-0.56, 5.57, 24.324], [-4.439, 8.259, 23.269]]}}], "notes_on_the_results": {"notes": ["in cell 1 the two interfaces together are rich in the semiconductor's anions, as the search could choose among a face's endings and add atoms; a real contact with fewer to draw on could have another barrier", "in its cell the two crystals have mixed, so the interface isn't abrupt: the barrier there is that of the mixed layer found, and not of the contact's own crystal and face, and the interface energy includes the heat of that reaction, as far as this thin cell and short search let it go", "the search could add or remove atoms at the chemical potentials given, as if from a reservoir, and the interface energy includes what that gained; had the two crystals been their only source, with pure elements left over, the same cells would give 0.90 J/m², or less if those elements reacted in turn", "the calculated gap is 0.2 to 0.4 eV narrower than the measured one"]}, "run_times": ["structure search with the learned potential PET-MAD (109 atoms): 750 s on 16 vCPUs (AMD EPYC).", "r²SCAN relaxation in our DFT code (109 atoms): 244 s on 16 vCPUs (AMD EPYC).", "r²SCAN single point in our DFT code (109 atoms): 643 s on 16 vCPUs (AMD EPYC)."]}